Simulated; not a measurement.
{"formula": "ZrPd5As", "space_group": "P4/mmm", "property": "electric field gradients and quadrupole couplings", "method": {"name": "r²SCAN", "program": "dft", "known_error": "In our tests on 74 crystals, 83 quadrupole couplings of various elements lay typically 10% from the measured ones, and within 25% four times in five, though small ones can be far off."}, "notes": ["The gradients are for atoms at rest. Vzz is the tensor's principal value of largest size. A coupling is the size of eQVzz/h, for the isotope's tabulated quadrupole moment Q (Stone, IAEA, INDC(NDS)-0833, 2021). A site's number counts its element's sites in the structure's order."], "caution": "Some of these results are doubtful; see the notes after them.", "structure": {"cell": {"a": 4.03, "c": 7.048}, "sites": [["Zr", "1a", 0, 0, 0], ["Pd", "1c", 0.5, 0.5, 0], ["Pd", "4i", 0, 0.5, 0.2822], ["As", "1d", 0.5, 0.5, 0.5]], "relaxed_in": "r²SCAN", "starting_structure": "a calculated one from the Alexandria database"}, "values": {"sites": {"Zr": {"Vzz_1e21_V_per_m2": 0.16, "asymmetry": 0.0, "isotope": "91Zr", "quadrupole_coupling_size_MHz": 0.661, "highest_NQR_line_MHz": 0.198}, "Pd1": {"Vzz_1e21_V_per_m2": null}, "Pd2": {"Vzz_1e21_V_per_m2": null}, "As": {"Vzz_1e21_V_per_m2": 7.28, "asymmetry": 0.0, "Vzz_axis": "along c", "isotope": "75As", "quadrupole_coupling_size_MHz": 54.8, "highest_NQR_line_MHz": 27.4}}}, "ground_state": {"method": "r²SCAN", "program": "dft", "energy_above_hull_meV_per_atom": 0, "magnetic_order": "none"}, "notes_on_the_results": {"notes": ["In 10²¹ V/m², Vzz comes out as −7.34 (asymmetry 0.00) at Pd1 and −3.19 (asymmetry 0.50) at Pd2. That isn't given as a value, since it's what is left of large parts that cancel, on which our codes have disagreed.", "By Löwdin's projections, As's p orbital along the axis of Vzz holds 1.13 electrons, and the two across it 1.25 each on average. These counts move charge from anions to cations, so they compare only between sites with like neighbours, and to about 0.03 electron. In our tests an imbalance of under 0.2 electron followed the gradient poorly.", "At Zr, a coarser mesh of k-points may change the gradient by up to a quarter, or by 0.04 × 10²¹ V/m² where it is small."]}, "run_times": {"this_property": ["r²SCAN single point with electric field gradients (7 atoms, 3,200 k-points): 12 s on 16 vCPUs (AMD EPYC).", "r²SCAN single point with electric field gradients (7 atoms, 1,536 k-points): 21 s on 4 vCPUs (AMD EPYC).", "r²SCAN single point (7 atoms, 720 k-points): 18 s on 4 vCPUs (AMD EPYC).", "Together these used 5.8 vCPU-minutes."]}}